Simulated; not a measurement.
{"series": "Core levels of the products of the adsorption of CH2 on hydroxylated amorphous oxides", "what_changes": "the oxide", "about": "These values are gathered from the members' own records, and the series may have further members that aren't given here. A pair of members is compared in the methods that have both. The methods disagree on it if two put it in opposite orders, each by more than any stated margin, and it's otherwise too close to tell if one is within that margin. Signs are counted likewise. A percentage is null where the mean size is within the margin. Agreement between methods doesn't show that they're right.", "quantities": [{"quantity": "C 1s binding energy from the clean face's vacuum level, in eV", "methods_and_checks": ["Plane-wave PAW DFT in VASP 6.6.1, as the difference of total energies with and without a core hole, corrected on a surface for the hole's periodic images. Each functional takes the same structure, which r²SCAN+rVV10 in our DFT code relaxed, mostly from a learned potential's proposal. Each element's binding energies are tied to one measured line, so the functionals' agreement on their size shows little, and it's their changes between members that test them. The runs have a frozen core, and on our test molecules r²SCAN's 2p shifts of Al, Si, P and S were on average 6 to 7% larger than all-electron PySCF's, by up to 0.6 eV, and some metals' were off by as large a share or more. A small shift whose initial- and final-state parts nearly cancel can be off by a larger one. A member with unlike atoms of an element gives the sort that its note names. Unless the quantity names an element, that atom can be of another element from one member to the next, as the one that binds comes first. Outside metals each face has its own zero, its vacuum level, so a change of binding energy between faces includes that of their potentials, and spectra wouldn't show it as it stands. Members can differ in their site and coverage, and their own records have the known errors."], "members": [{"member": "amorphous Al₂O₃ with 7.2 OH per nm²", "note": "1s of C in CH3, bonded to 3 H, and to O of the surface", "r²SCAN": 291.71, "HSE06": 291.75, "PBEsol": 291.58}, {"member": "amorphous SiO₂ with 4.1 OH per nm²", "note": "1s of C in CH3, bonded to 3 H, and to O of the surface; its sort is unchecked against measurements", "r²SCAN": 292.46, "HSE06": 292.49, "PBEsol": 292.35}, {"member": "amorphous HfO₂ with 6.7 OH per nm²", "note": "1s of C in CH3, bonded to 3 H, and to O of the surface; its sort is unchecked against measurements", "r²SCAN": 290.54, "HSE06": 290.59, "PBEsol": 290.45}], "agreement": {"margin": 0.1, "all methods": {"on_each_member's_sign": {"agree": 3, "disagree": 0}, "on_each_pair's_order": {"agree": 3, "disagree": 0}}, "HSE06 against r²SCAN": {"on_each_member's_sign": {"agree": 3, "disagree": 0}, "on_each_pair's_order": {"agree": 3, "disagree": 0}, "mean_difference": 0.04, "mean_absolute_difference_as_percent_of_the_mean_size": 0.0, "mean_absolute_difference_in_changes_between_members_as_percent_of_their_mean_size": 1.0}, "PBEsol against r²SCAN": {"on_each_member's_sign": {"agree": 3, "disagree": 0}, "on_each_pair's_order": {"agree": 3, "disagree": 0}, "mean_difference": -0.11, "mean_absolute_difference_as_percent_of_the_mean_size": 0.0, "mean_absolute_difference_in_changes_between_members_as_percent_of_their_mean_size": 2.1}}}, {"quantity": "shift from the substrate's own line, of a surface atom that the species has changed, in eV", "methods_and_checks": ["Plane-wave PAW DFT in VASP 6.6.1, as the difference of total energies with and without a core hole, corrected on a surface for the hole's periodic images. Each functional takes the same structure, which r²SCAN+rVV10 in our DFT code relaxed, mostly from a learned potential's proposal. Each element's binding energies are tied to one measured line, so the functionals' agreement on their size shows little, and it's their changes between members that test them. The runs have a frozen core, and on our test molecules r²SCAN's 2p shifts of Al, Si, P and S were on average 6 to 7% larger than all-electron PySCF's, by up to 0.6 eV, and some metals' were off by as large a share or more. A small shift whose initial- and final-state parts nearly cancel can be off by a larger one. A member with unlike atoms of an element gives the sort that its note names. Unless the quantity names an element, that atom can be of another element from one member to the next, as the one that binds comes first. Outside metals each face has its own zero, its vacuum level, so a change of binding energy between faces includes that of their potentials, and spectra wouldn't show it as it stands. Members can differ in their site and coverage, and their own records have the known errors."], "members": [{"member": "amorphous Al₂O₃ with 7.2 OH per nm²", "note": "1s of surface O bonded to 2 Al, and to C of the species", "r²SCAN": 1.61, "HSE06": 1.64, "PBEsol": 1.64}, {"member": "amorphous SiO₂ with 4.1 OH per nm²", "note": "1s of surface O bonded to Si, and to C of the species; its sort is unchecked against measurements", "r²SCAN": 0.44, "HSE06": 0.47, "PBEsol": 0.55}, {"member": "amorphous HfO₂ with 6.7 OH per nm²", "note": "1s of surface O bonded to 2 Hf, and to C of the species; its sort is unchecked against measurements", "r²SCAN": 1.56, "HSE06": 1.56, "PBEsol": 1.49}], "agreement": {"margin": 0.1, "all methods": {"on_each_member's_sign": {"agree": 3, "disagree": 0}, "on_each_pair's_order": {"agree": 2, "disagree": 0, "too_close_to_tell": 1}}, "HSE06 against r²SCAN": {"on_each_member's_sign": {"agree": 3, "disagree": 0}, "on_each_pair's_order": {"agree": 2, "disagree": 0, "too_close_to_tell": 1}, "mean_difference": 0.02, "mean_absolute_difference_as_percent_of_the_mean_size": 1.7, "mean_absolute_difference_in_changes_between_members_as_percent_of_their_mean_size": 2.6}, "PBEsol against r²SCAN": {"on_each_member's_sign": {"agree": 3, "disagree": 0}, "on_each_pair's_order": {"agree": 2, "disagree": 0, "too_close_to_tell": 1}, "mean_difference": 0.0233, "mean_absolute_difference_as_percent_of_the_mean_size": 5.8, "mean_absolute_difference_in_changes_between_members_as_percent_of_their_mean_size": 15.4}}}]}